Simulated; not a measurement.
{"material": "amorphous SiO₂/largely crystalline HfO₂ with an oxide layer of 50% Ba and 50% Po", "family": "dipole layers between amorphous silica and largely crystalline hafnia", "design": {"dopant": "Ba", "codopant": "Po", "share": 50}, "added_cations_1e14_per_cm2": {"Ba": 3.63, "Po": 3.63}, "method": "Learned potentials made this structure. NEP89 quenched the two films, and PET-MAD relaxed them, and then, with every mass set to 25 u, melted the middle of the stack at 5000 K, held it at 3200 K for 4.5 ps, cooled it to 1400 K in 9 ps and then to 100 K, and relaxed it. r²SCAN at 500 eV (PAW, Γ point, dipole correction) then relaxed it for up to 12 steps, towards 0.12 eV/Å. Atoms tagged 0 stayed where the potentials put them, and those tagged 2 moved as one body. The undoped stacks' and crystalline oxides' values were calculated beforehand in the DFT code, with the same PAW files. A threshold shift is the vacuum step of a blank, which is the same stack with a layer of HfO₂, less this stack's.", "check_against_measurements": "This method missed its check: for six elements, differences between mean shifts were 0.32 V off, where 0.25 was allowed and predicting no change gives 0.44. That supports a large change's direction, and not its size. The other quantities are unchecked. No measured shift was compared for Ba. No measured shift was compared for Po.", "limits": "There is no silicon channel, gate metal or fixed charge, and the layer was put at the interface by hand. The potentials have no explicit long-range electrostatics. PET-MAD's energies favour large dipoles more than r²SCAN's do, so it probably exaggerates differences between layers. The slab's free faces can set its gap. The melt's height is fixed by an assumed volume for each oxide, which the added thickness mostly repeats.", "note": "This is one small glass. Its step scatters from glass to glass by 0.6 to 1.2 V, depending on the layer, so only the mean of many is a prediction. A state's shares are as the DFT code divides it among the atoms, and another division would give other shares.", "zero_of_the_shifts": "The blank only adds HfO₂ to HfO₂, which should shift nothing, yet its vacuum step lies 0.26 ± 0.05 V from that of the stack with no layer, for an unknown cause. So the zero of these shifts is unsure by about that much, and those from the blank were mostly more negative than the measured ones.", "threshold_shift_of_all_cells_V": {"mean": -1.152, "standard_error": 0.073, "cells": 127, "mean_from_the_stack_with_no_layer": -0.888}, "r2SCAN": {"vacuum_step_hafnia_less_silica_eV": -0.356, "slab_gap_eV": 3.192, "highest_filled_state_shares": {"O": 0.82, "Si": 0.02, "Hf": 0.03, "Po": 0.13, "Ba": 0.01}, "lowest_empty_state_shares": {"O": 0.46, "Si": 0.01, "Hf": 0.04, "Po": 0.48, "Ba": 0.01}, "threshold_shift_V": -0.609, "largest_force_left_eV_per_angstrom": 0.388, "dopants": {"Ba": {"effective_coordination_number": 6.57, "oxygen_bond_angstrom": 2.762, "share_of_its_oxygens_on_Si": 0.64, "share_of_its_oxygens_on_Hf": 0.36}, "Po": {"effective_coordination_number": 4.21, "oxygen_bond_angstrom": 2.121, "share_of_its_oxygens_on_Si": 0.41, "share_of_its_oxygens_on_Hf": 0.53}}, "Si_O_Si_bridges": 42, "oxygens_on_one_Si": 12, "O_O_bonds": 0}, "HSE06_on_that_structure": {"vacuum_step_hafnia_less_silica_eV": -0.462, "slab_gap_eV": 3.994}, "structure_from_the_learned_potentials": {"cell_angstrom": [10.5, 10.5, 29.0], "elements": "O Si Si Si O O O Si O O O O O O O Si O O Si Si O O Si O O Si O O Si O Si O Si O Si O O O Si O O O O O Si Si O O O Si O O O O Si O O Si O O O O O Si O Si O Si Si Si O O O O Hf O O O Hf Hf O Hf O Hf Hf O O Hf O O O O Hf O O O O Hf Hf O O O Hf O O Hf O O O O Hf O Hf Hf O O Hf Hf Hf O O O O O O O O O Hf O O Hf Hf Hf Hf O O O O Hf O O O O O O Po O O O Po Ba O O Po O O Ba Ba Ba O O Po O", "tags": "00010101100101010011101101110001011110000001000010010101011110101100010112121211111222221212111212222222112122211212121121221211112122121122211111111111111111111111", "positions_angstrom": [[7.743, 0.365, 5.467], [9.655, 6.299, 8.086], [7.18, 1.645, 6.342], [8.288, 6.385, 12.214], [1.966, 5.513, 5.669], [2.357, 3.589, 9.492], [10.245, 7.582, 7.301], [2.036, 9.272, 10.253], [1.406, 1.959, 11.068], [6.762, 8.245, 5.273], [7.498, 1.3, 7.92], [10.208, 3.229, 9.595], [8.402, 5.485, 7.435], [6.3, 10.156, 12.578], [0.429, 5.288, 8.007], [2.571, 3.146, 13.988], [3.124, 0.401, 6.694], [3.268, 7.054, 7.431], [10.003, 9.145, 12.021], [4.731, 3.401, 12.245], [8.959, 4.941, 12.0], [9.973, 4.476, 5.716], [5.472, 6.092, 11.056], [4.592, 6.726, 12.236], [5.882, 6.712, 7.26], [3.348, 7.76, 12.446], [7.001, 6.564, 11.179], [7.126, 10.188, 10.033], [1.796, 0.036, 7.563], [5.55, 1.588, 6.143], [4.544, 6.226, 8.018], [2.722, 7.934, 10.919], [3.195, 3.532, 8.11], [9.385, 6.465, 9.619], [2.752, 1.374, 11.74], [1.141, 3.891, 14.11], [4.205, 2.088, 11.441], [1.057, 1.199, 8.458], [6.973, 10.341, 8.469], [4.412, 6.795, 5.133], [4.245, 4.676, 7.636], [9.366, 8.758, 5.281], [4.045, 2.17, 8.219], [5.657, 3.156, 13.553], [7.913, 9.271, 5.862], [8.308, 4.665, 6.038], [7.144, 5.593, 5.234], [2.264, 9.379, 8.609], [2.864, 10.429, 11.036], [2.872, 6.86, 5.854], [5.365, 10.351, 8.111], [4.822, 6.392, 9.597], [7.734, 9.245, 7.51], [3.579, 3.086, 15.256], [6.051, 6.814, 5.648], [3.351, 4.071, 12.836], [7.751, 3.126, 6.012], [7.376, 0.342, 11.549], [0.469, 9.209, 10.679], [7.389, 1.832, 15.018], [3.959, 9.092, 13.167], [1.903, 3.441, 7.098], [9.357, 7.628, 12.142], [0.908, 4.65, 6.575], [5.446, 4.454, 11.222], [5.354, 9.706, 13.814], [0.64, 10.018, 6.592], [0.274, 8.526, 6.101], [4.538, 0.976, 7.261], [1.054, 2.444, 9.558], [1.712, 7.989, 5.463], [8.827, 10.221, 11.916], [8.691, 7.596, 19.692], [2.076, 5.619, 22.046], [1.962, 3.681, 18.677], [10.049, 2.124, 21.839], [5.561, 2.397, 17.666], [2.077, 9.12, 22.048], [4.779, 2.196, 19.62], [4.514, 5.61, 19.729], [3.483, 7.35, 19.917], [9.861, 5.838, 19.692], [2.262, 7.122, 13.433], [3.542, 9.118, 23.446], [6.207, 0.376, 22.344], [7.322, 2.127, 22.046], [4.794, 5.625, 21.862], [6.207, 7.373, 22.344], [1.258, 0.103, 16.244], [4.837, 0.372, 23.818], [9.265, 3.855, 15.8], [7.653, 3.876, 23.863], [9.885, 9.179, 19.77], [6.055, 3.821, 19.995], [3.5, 3.801, 20.084], [7.319, 9.125, 22.049], [0.478, 1.999, 18.251], [3.542, 2.118, 23.446], [8.799, 2.124, 23.427], [10.091, 7.374, 23.793], [7.651, 0.376, 23.862], [10.048, 5.623, 21.839], [3.541, 5.619, 23.444], [4.794, 9.124, 21.863], [0.731, 7.347, 20.226], [1.722, 0.299, 18.172], [2.394, 7.368, 23.862], [1.575, 3.8, 16.726], [2.394, 3.869, 23.862], [4.838, 7.37, 23.819], [0.962, 0.369, 22.327], [8.231, 5.415, 18.652], [2.033, 7.413, 18.443], [0.962, 3.869, 22.324], [8.354, 2.739, 18.584], [2.394, 0.368, 23.867], [6.964, 4.007, 17.984], [8.799, 5.623, 23.426], [5.345, 2.203, 15.568], [7.388, 6.627, 16.313], [10.093, 3.87, 23.795], [6.028, 7.297, 20.227], [10.09, 0.373, 23.794], [4.838, 3.872, 23.82], [10.403, 7.694, 15.461], [4.795, 2.126, 21.863], [5.547, 0.391, 20.15], [8.75, 0.245, 19.457], [4.784, 8.984, 19.671], [0.594, 9.016, 18.234], [2.077, 2.117, 22.048], [7.196, 7.357, 18.261], [0.962, 7.37, 22.324], [8.798, 9.123, 23.426], [9.715, 1.948, 19.761], [7.321, 5.624, 22.047], [6.497, 4.069, 15.87], [0.459, 3.938, 20.104], [7.652, 7.373, 23.861], [6.207, 3.874, 22.345], [10.047, 9.123, 21.839], [3.044, 1.863, 18.578], [0.775, 0.35, 20.212], [5.7, 5.689, 18.085], [4.97, 0.432, 14.802], [8.242, 8.875, 17.145], [1.524, 8.806, 14.981], [7.366, 1.922, 11.546], [0.318, 9.539, 13.343], [2.51, 7.517, 16.506], [0.435, 5.071, 15.77], [9.149, 0.859, 16.565], [2.492, 1.63, 13.334], [0.453, 5.92, 18.044], [7.785, 3.71, 14.222], [7.723, 6.308, 13.76], [5.658, 8.563, 17.999], [0.787, 5.456, 11.054], [4.703, 6.294, 15.624], [7.873, 3.72, 9.866], [2.964, 5.482, 18.353], [5.993, 8.502, 14.697], [8.133, 8.091, 15.191], [3.106, 9.478, 18.684]]}, "structure_after_r2SCAN": {"cell_angstrom": [10.5, 10.5, 29.0], "elements": "O Si Si Si O O O Si O O O O O O O Si O O Si Si O O Si O O Si O O Si O Si O Si O Si O O O Si O O O O O Si Si O O O Si O O O O Si O O Si O O O O O Si O Si O Si Si Si O O O O Hf O O O Hf Hf O Hf O Hf Hf O O Hf O O O O Hf O O O O Hf Hf O O O Hf O O Hf O O O O Hf O Hf Hf O O Hf Hf Hf O O O O O O O O O Hf O O Hf Hf Hf Hf O O O O Hf O O O O O O Po O O O Po Ba O O Po O O Ba Ba Ba O O Po O", "tags": "00010101100101010011101101110001011110000001000010010101011110101100010112121211111222221212111212222222112122211212121121221211112122121122211111111111111111111111", "positions_angstrom": [[7.743, 0.365, 5.467], [9.655, 6.299, 8.086], [7.18, 1.645, 6.342], [8.235, 6.286, 12.176], [1.966, 5.513, 5.669], [2.344, 3.571, 9.49], [10.245, 7.582, 7.301], [1.926, 9.164, 10.207], [1.302, 1.903, 11.023], [6.762, 8.245, 5.273], [7.498, 1.3, 7.92], [10.181, 3.223, 9.52], [8.402, 5.485, 7.435], [6.096, 10.015, 12.468], [0.429, 5.288, 8.007], [2.42, 3.095, 13.828], [3.124, 0.401, 6.694], [3.268, 7.054, 7.431], [9.956, 8.981, 11.954], [4.554, 3.269, 12.062], [8.853, 4.818, 11.992], [9.973, 4.476, 5.716], [5.419, 5.961, 11.013], [4.479, 6.526, 12.17], [5.882, 6.712, 7.26], [3.197, 7.528, 12.31], [6.94, 6.432, 11.136], [7.153, 10.259, 10.038], [1.796, 0.036, 7.563], [5.55, 1.588, 6.143], [4.544, 6.226, 8.018], [2.591, 7.783, 10.791], [3.195, 3.532, 8.11], [9.35, 6.431, 9.611], [2.624, 1.254, 11.676], [1.003, 3.842, 13.873], [4.059, 1.951, 11.262], [1.057, 1.199, 8.458], [6.973, 10.341, 8.469], [4.412, 6.795, 5.133], [4.245, 4.676, 7.636], [9.366, 8.758, 5.281], [4.045, 2.17, 8.219], [5.408, 2.923, 13.377], [7.913, 9.271, 5.862], [8.308, 4.665, 6.038], [7.144, 5.593, 5.234], [2.264, 9.379, 8.609], [2.714, 10.288, 11.055], [2.872, 6.86, 5.854], [5.365, 10.351, 8.111], [4.794, 6.381, 9.586], [7.734, 9.245, 7.51], [3.398, 3.096, 15.121], [6.051, 6.814, 5.648], [3.194, 3.974, 12.627], [7.751, 3.126, 6.012], [7.314, 0.209, 11.631], [0.336, 9.145, 10.56], [7.071, 1.33, 14.706], [3.779, 8.846, 13.036], [1.903, 3.441, 7.098], [9.362, 7.461, 12.05], [0.908, 4.65, 6.575], [5.365, 4.309, 11.091], [5.158, 9.466, 13.692], [0.64, 10.018, 6.592], [0.274, 8.526, 6.101], [4.538, 0.976, 7.261], [1.03, 2.447, 9.523], [1.712, 7.989, 5.463], [8.698, 9.98, 12.052], [8.3, 6.822, 19.747], [1.682, 4.944, 21.78], [1.612, 2.96, 18.425], [9.655, 1.448, 21.574], [5.177, 1.853, 17.417], [1.683, 8.444, 21.783], [4.425, 1.534, 19.391], [4.094, 4.95, 19.495], [3.115, 6.715, 19.67], [9.526, 5.174, 19.479], [2.079, 6.827, 13.197], [3.149, 8.443, 23.181], [5.813, -0.3, 22.079], [6.928, 1.451, 21.781], [4.4, 4.949, 21.597], [5.813, 6.698, 22.079], [0.93, -0.463, 16.068], [4.444, -0.303, 23.553], [9.112, 3.174, 15.402], [7.259, 3.2, 23.598], [9.362, 8.491, 19.389], [5.707, 3.153, 19.778], [3.139, 3.113, 19.834], [6.926, 8.449, 21.784], [0.148, 1.342, 18.026], [3.148, 1.442, 23.181], [8.405, 1.448, 23.162], [9.698, 6.698, 23.528], [7.257, -0.299, 23.596], [9.654, 4.947, 21.574], [3.147, 4.943, 23.179], [4.4, 8.448, 21.598], [0.369, 6.673, 19.956], [1.372, -0.38, 18.023], [2.0, 6.692, 23.597], [1.134, 3.22, 16.501], [2.001, 3.193, 23.597], [4.444, 6.694, 23.554], [0.569, -0.307, 22.062], [7.902, 4.787, 18.385], [1.654, 6.778, 18.22], [0.568, 3.193, 22.059], [8.05, 2.097, 18.268], [2.0, -0.307, 23.602], [6.612, 3.39, 17.827], [8.405, 4.947, 23.161], [5.024, 1.918, 15.374], [7.112, 6.206, 16.173], [9.699, 3.195, 23.53], [5.633, 6.643, 19.975], [9.696, -0.302, 23.529], [4.444, 3.197, 23.555], [10.048, 7.313, 15.105], [4.401, 1.45, 21.598], [5.156, -0.28, 19.873], [8.302, -0.346, 19.414], [4.42, 8.332, 19.386], [0.28, 8.361, 17.994], [1.683, 1.442, 21.783], [6.883, 6.694, 18.221], [0.568, 6.694, 22.059], [8.404, 8.447, 23.161], [9.347, 1.283, 19.53], [6.927, 4.948, 21.782], [6.341, 3.565, 15.716], [0.11, 3.278, 19.832], [7.258, 6.698, 23.596], [5.813, 3.199, 22.08], [9.654, 8.448, 21.574], [2.717, 1.163, 18.344], [0.368, -0.346, 19.929], [5.315, 5.041, 17.874], [4.631, 0.147, 14.662], [8.155, 8.202, 17.521], [1.295, 8.317, 14.865], [7.459, 1.803, 11.776], [0.398, 9.332, 13.195], [2.066, 6.752, 16.232], [0.08, 4.626, 15.648], [8.967, 0.532, 16.218], [2.409, 1.544, 13.263], [0.002, 5.403, 17.759], [7.553, 3.133, 13.951], [7.621, 6.334, 13.68], [5.355, 7.902, 17.738], [0.742, 5.34, 11.138], [4.5, 5.914, 15.481], [7.871, 3.661, 9.863], [2.506, 4.819, 18.188], [5.829, 8.279, 14.552], [7.874, 7.764, 15.258], [2.797, 8.771, 18.303]]}, "run_times": ["melt and quench of 2 cells with the learned potential PET-MAD, 64 runs (164 atoms): 2,503 to 6,316 s each on 4 vCPUs (AMD EPYC, Intel Xeon).", "r²SCAN relaxation, 127 runs (164 atoms): 469 to 2,619 s each on 16 vCPUs (AMD EPYC, Intel Xeon).", "HSE06 single point, 4 runs (164 atoms): 750 to 1,124 s each on 16 vCPUs (AMD EPYC, Intel Xeon)."]}